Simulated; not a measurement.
{"material": "amorphous SiO₂/largely crystalline HfO₂ with an oxide layer of 75% Ba and 25% Ca", "family": "dipole layers between amorphous silica and largely crystalline hafnia", "design": {"dopant": "Ca", "codopant": "Ba", "share": 75}, "added_cations_1e14_per_cm2": {"Ba": 5.44, "Ca": 1.81}, "method": "Learned potentials made this structure. NEP89 quenched the two films, and PET-MAD relaxed them, and then, with every mass set to 25 u, melted the middle of the stack at 5000 K, held it at 3200 K for 4.5 ps, cooled it to 1400 K in 9 ps and then to 100 K, and relaxed it. r²SCAN at 500 eV (PAW, Γ point, dipole correction) then relaxed it for up to 12 steps, towards 0.12 eV/Å. Atoms tagged 0 stayed where the potentials put them, and those tagged 2 moved as one body. The undoped stacks' and crystalline oxides' values were calculated beforehand in the DFT code, with the same PAW files. A threshold shift is the vacuum step of a blank, which is the same stack with a layer of HfO₂, less this stack's.", "check_against_measurements": "This method missed its check: for six elements, differences between mean shifts were 0.32 V off, where 0.25 was allowed and predicting no change gives 0.44. That supports a large change's direction, and not its size. The other quantities are unchecked. No measured shift was compared for Ba. No measured shift was compared for Ca.", "limits": "There is no silicon channel, gate metal or fixed charge, and the layer was put at the interface by hand. The potentials have no explicit long-range electrostatics. PET-MAD's energies favour large dipoles more than r²SCAN's do, so it probably exaggerates differences between layers. The slab's free faces can set its gap. The melt's height is fixed by an assumed volume for each oxide, which the added thickness mostly repeats.", "note": "This is one small glass. Its step scatters from glass to glass by 0.6 to 1.2 V, depending on the layer, so only the mean of many is a prediction. A state's shares are as the DFT code divides it among the atoms, and another division would give other shares.", "zero_of_the_shifts": "The blank only adds HfO₂ to HfO₂, which should shift nothing, yet its vacuum step lies 0.26 ± 0.05 V from that of the stack with no layer, for an unknown cause. So the zero of these shifts is unsure by about that much, and those from the blank were mostly more negative than the measured ones.", "threshold_shift_of_all_cells_V": {"mean": -1.33, "standard_error": 0.085, "cells": 128, "mean_from_the_stack_with_no_layer": -1.065}, "r2SCAN": {"vacuum_step_hafnia_less_silica_eV": -0.432, "slab_gap_eV": 4.038, "highest_filled_state_shares": {"Si": 0.0, "O": 0.95, "Hf": 0.04, "Ca": 0.0, "Ba": 0.02}, "lowest_empty_state_shares": {"Si": 0.0, "O": 0.4, "Hf": 0.59, "Ca": 0.0, "Ba": 0.01}, "threshold_shift_V": -1.71, "largest_force_left_eV_per_angstrom": 0.524, "dopants": {"Ba": {"effective_coordination_number": 5.16, "oxygen_bond_angstrom": 2.679, "share_of_its_oxygens_on_Si": 0.44, "share_of_its_oxygens_on_Hf": 0.64}, "Ca": {"effective_coordination_number": 4.42, "oxygen_bond_angstrom": 2.3, "share_of_its_oxygens_on_Si": 1.0, "share_of_its_oxygens_on_Hf": 0.0}}, "Si_O_Si_bridges": 42, "oxygens_on_one_Si": 13, "O_O_bonds": 0}, "structure_from_the_learned_potentials": {"cell_angstrom": [10.5, 10.5, 30.0], "elements": "Si Si O O O Si O Si Si O O Si O O Si O O O O O O Si O O Si Si Si Si O O O Si O O O O Si O Si O O O O O Si O O O Si O O Si O Si O O Si O O O Si O Si O O O O O Si O Si O Hf O Hf O O O O O O O O O Hf Hf Hf Hf O O O O O O O Hf Hf Hf O O O O O Hf Hf O O O O Hf O Hf O O O Hf O Hf Hf O Hf O O Hf O O O O Hf Hf Hf O Hf O O O O O Hf O Hf O O O Ca O Ba O Ba O Ba O Ca O Ba Ba O O Ba O", "tags": "1101001110111000010010110100001001100010000000110111110001011111001110111111111111212121212221121122212222212222121221221212122121211121211112221111111111111111", "positions_angstrom": [[8.546, 4.622, 15.363], [5.541, 7.371, 9.737], [6.332, 1.3, 5.482], [10.057, 7.926, 14.823], [5.314, 8.679, 8.689], [4.929, 1.329, 6.336], [3.862, 1.046, 12.725], [8.596, 4.062, 10.819], [9.64, 1.5, 12.13], [9.841, 3.925, 7.209], [7.698, 5.071, 11.626], [8.74, 9.44, 10.833], [4.62, 3.422, 13.167], [1.359, 10.039, 5.728], [8.41, 9.022, 7.676], [3.289, 8.158, 5.909], [5.456, 6.79, 6.705], [10.165, 4.664, 10.969], [3.045, 9.826, 7.921], [9.927, 9.384, 7.247], [4.23, 6.45, 10.239], [8.284, 3.799, 7.671], [0.615, 1.901, 12.55], [8.968, 0.886, 13.521], [10.483, 0.13, 6.374], [6.405, 6.696, 14.597], [7.74, 1.018, 6.256], [6.879, 6.454, 7.4], [4.402, 2.863, 6.416], [0.426, 1.409, 7.244], [4.929, 9.311, 12.599], [3.821, 6.833, 6.688], [3.861, 0.31, 5.645], [6.465, 1.564, 13.678], [8.423, 3.128, 14.76], [8.003, 7.577, 7.071], [0.567, 2.962, 7.635], [3.082, 6.84, 8.166], [0.983, 4.329, 10.085], [7.867, 2.301, 7.243], [8.279, 9.181, 9.268], [9.19, 0.723, 5.502], [6.716, 6.516, 9.019], [3.444, 5.372, 6.061], [4.472, 10.071, 8.695], [1.948, 3.514, 7.061], [7.743, 0.783, 15.943], [4.241, 10.484, 10.233], [2.856, 9.693, 6.291], [6.28, 6.995, 16.172], [8.645, 2.585, 11.463], [3.063, 5.582, 9.353], [6.191, 7.581, 11.194], [7.851, 1.564, 14.569], [8.104, 3.951, 9.262], [0.556, 2.949, 9.253], [3.469, 4.04, 7.011], [5.136, 6.242, 13.799], [7.447, 10.14, 7.038], [7.422, 9.719, 11.733], [4.881, 1.956, 13.709], [9.692, 0.252, 11.018], [0.464, 6.588, 14.945], [7.713, 5.655, 14.41], [3.98, 4.497, 8.516], [5.157, 0.792, 7.869], [1.329, 5.645, 9.134], [9.64, 8.19, 11.26], [3.821, 10.218, 11.812], [7.414, 4.981, 6.975], [6.373, 8.678, 12.384], [7.544, 4.527, 19.352], [7.59, 9.546, 20.416], [0.71, 5.766, 18.336], [4.132, 7.537, 20.076], [4.613, 1.426, 18.387], [9.594, 5.516, 20.396], [5.285, 2.842, 20.728], [7.755, 6.932, 18.601], [4.219, 9.359, 19.37], [6.072, 7.964, 20.866], [2.189, 8.254, 20.933], [2.287, 9.58, 24.51], [6.094, 0.255, 20.793], [2.285, 2.896, 22.984], [3.88, 2.744, 16.895], [5.784, 8.145, 22.99], [9.407, 4.836, 18.475], [4.035, 6.741, 22.504], [5.502, 3.93, 17.35], [9.286, 9.576, 24.514], [7.535, 9.263, 22.697], [2.284, 1.52, 24.456], [8.992, 7.948, 20.921], [2.402, 9.487, 11.779], [4.037, 0.23, 24.081], [2.564, 5.698, 17.415], [1.373, 2.058, 18.869], [2.285, 6.77, 24.459], [0.535, 9.263, 22.694], [0.538, 6.742, 22.503], [0.42, 8.298, 19.113], [0.535, 4.013, 22.691], [5.785, 2.896, 22.984], [7.536, 0.229, 24.082], [2.283, 4.328, 24.51], [7.534, 6.743, 22.503], [2.33, 3.075, 20.864], [4.034, 1.492, 22.5], [7.536, 5.48, 24.083], [0.538, 1.491, 22.498], [9.286, 2.896, 22.984], [10.126, 3.083, 18.696], [5.787, 4.324, 24.513], [5.429, 5.735, 19.924], [4.035, 5.48, 24.085], [7.537, 1.492, 22.499], [7.596, 6.275, 20.472], [0.536, 5.479, 24.082], [9.286, 6.766, 24.457], [0.582, 9.92, 20.29], [4.036, 4.014, 22.696], [2.993, 3.857, 18.524], [9.286, 8.146, 22.988], [2.677, 5.965, 20.072], [4.038, 9.266, 22.693], [9.285, 1.516, 24.453], [0.233, 0.442, 18.608], [2.286, 8.146, 22.987], [4.307, 0.787, 20.277], [0.536, 0.23, 24.08], [0.81, 6.138, 13.432], [3.87, 4.195, 20.318], [9.249, 0.072, 20.737], [5.785, 9.574, 24.518], [4.203, 6.806, 17.994], [9.286, 4.326, 24.511], [2.984, 4.382, 16.016], [6.197, 5.685, 17.855], [2.215, 0.616, 20.189], [0.769, 6.729, 20.251], [5.786, 1.514, 24.451], [7.536, 4.014, 22.694], [5.783, 6.765, 24.459], [9.16, 6.569, 12.692], [1.687, 6.824, 15.973], [9.352, 9.151, 17.156], [7.368, 9.834, 18.5], [5.329, 9.603, 17.029], [10.076, 5.212, 15.48], [2.074, 3.89, 13.583], [8.023, 4.706, 16.882], [5.474, 5.066, 12.036], [2.092, 1.808, 17.086], [1.222, 8.412, 9.753], [7.27, 2.061, 18.684], [4.346, 1.672, 15.221], [7.024, 8.016, 13.711], [1.009, 10.022, 13.817], [2.515, 4.457, 10.704]]}, "structure_after_r2SCAN": {"cell_angstrom": [10.5, 10.5, 30.0], "elements": "Si Si O O O Si O Si Si O O Si O O Si O O O O O O Si O O Si Si Si Si O O O Si O O O O Si O Si O O O O O Si O O O Si O O Si O Si O O Si O O O Si O Si O O O O O Si O Si O Hf O Hf O O O O O O O O O Hf Hf Hf Hf O O O O O O O Hf Hf Hf O O O O O Hf Hf O O O O Hf O Hf O O O Hf O Hf Hf O Hf O O Hf O O O O Hf Hf Hf O Hf O O O O O Hf O Hf O O O Ca O Ba O Ba O Ba O Ca O Ba Ba O O Ba O", "tags": "1101001110111000010010110100001001100010000000110111110001011111001110111111111111212121212221121122212222212222121221221212122121211121211112221111111111111111", "positions_angstrom": [[8.313, 4.882, 15.044], [5.543, 7.394, 9.726], [6.332, 1.3, 5.482], [10.203, 8.41, 14.686], [5.314, 8.679, 8.689], [4.929, 1.329, 6.336], [4.211, 1.511, 12.306], [8.601, 4.09, 10.793], [9.656, 1.575, 12.098], [9.841, 3.925, 7.209], [7.669, 5.109, 11.55], [8.74, 9.524, 10.802], [4.581, 3.704, 13.486], [1.359, 10.039, 5.728], [8.41, 9.022, 7.676], [3.289, 8.158, 5.909], [5.456, 6.79, 6.705], [10.164, 4.701, 10.951], [3.045, 9.826, 7.921], [9.927, 9.384, 7.247], [4.234, 6.455, 10.235], [8.284, 3.799, 7.671], [0.593, 2.11, 12.507], [8.969, 1.035, 13.513], [10.483, 0.13, 6.374], [6.037, 6.806, 14.385], [7.74, 1.018, 6.256], [6.879, 6.454, 7.4], [4.402, 2.863, 6.416], [0.426, 1.409, 7.244], [4.958, 9.587, 12.67], [3.821, 6.833, 6.688], [3.861, 0.31, 5.645], [6.445, 1.792, 13.785], [8.461, 3.353, 14.583], [8.003, 7.577, 7.071], [0.567, 2.962, 7.635], [3.082, 6.84, 8.166], [0.976, 4.335, 10.054], [7.867, 2.301, 7.243], [8.279, 9.181, 9.268], [9.19, 0.723, 5.502], [6.716, 6.516, 9.019], [3.444, 5.372, 6.061], [4.472, 10.071, 8.695], [1.948, 3.514, 7.061], [7.883, 1.077, 15.949], [4.118, 10.366, 10.243], [2.856, 9.693, 6.291], [5.836, 6.961, 15.968], [8.61, 2.627, 11.446], [3.055, 5.602, 9.306], [6.136, 7.731, 11.182], [7.892, 1.782, 14.541], [8.104, 3.951, 9.262], [0.556, 2.949, 9.253], [3.469, 4.04, 7.011], [4.788, 6.546, 13.479], [7.447, 10.14, 7.038], [7.419, 9.847, 11.705], [4.865, 2.151, 13.673], [9.7, 0.323, 11.013], [0.403, 6.973, 14.613], [7.202, 5.647, 14.131], [3.98, 4.497, 8.516], [5.157, 0.792, 7.869], [1.33, 5.607, 9.08], [9.53, 8.232, 11.278], [3.853, 10.494, 11.871], [7.414, 4.981, 6.975], [6.33, 8.854, 12.348], [6.976, 4.373, 18.87], [6.885, 9.048, 19.852], [0.119, 5.482, 17.986], [3.494, 7.249, 19.841], [4.055, 1.174, 18.148], [8.995, 5.19, 20.088], [4.672, 2.53, 20.466], [6.85, 6.998, 18.586], [3.54, 9.052, 19.105], [5.361, 7.668, 20.628], [1.511, 7.946, 20.622], [1.612, 9.27, 24.209], [5.527, -0.12, 20.386], [1.61, 2.586, 22.684], [3.501, 2.532, 16.651], [5.109, 7.835, 22.689], [8.944, 4.437, 18.233], [3.36, 6.432, 22.203], [5.085, 3.777, 16.962], [8.611, 9.266, 24.214], [6.86, 8.954, 22.397], [1.609, 1.21, 24.156], [8.37, 7.592, 20.639], [2.41, 9.959, 12.282], [3.362, -0.079, 23.781], [2.048, 5.439, 17.272], [0.955, 1.748, 18.543], [1.61, 6.46, 24.159], [-0.14, 8.954, 22.394], [-0.137, 6.433, 22.202], [-0.288, 8.011, 18.784], [-0.14, 3.704, 22.391], [5.11, 2.587, 22.684], [6.861, -0.08, 23.782], [1.608, 4.019, 24.21], [6.859, 6.434, 22.203], [1.692, 2.81, 20.546], [3.359, 1.183, 22.2], [6.861, 5.17, 23.782], [-0.137, 1.182, 22.198], [8.61, 2.586, 22.683], [9.673, 2.705, 18.47], [5.112, 4.015, 24.213], [4.817, 5.389, 19.709], [3.36, 5.17, 23.784], [6.862, 1.182, 22.199], [6.987, 5.944, 20.229], [-0.139, 5.17, 23.781], [8.611, 6.457, 24.156], [-0.071, 9.659, 19.908], [3.361, 3.704, 22.396], [2.54, 3.536, 18.282], [8.61, 7.836, 22.688], [2.047, 5.697, 19.64], [3.364, 8.956, 22.392], [8.61, 1.206, 24.152], [-0.18, 0.141, 18.189], [1.612, 7.836, 22.686], [3.741, 0.497, 20.037], [-0.139, -0.079, 23.78], [0.848, 6.624, 13.098], [3.293, 3.934, 20.125], [8.517, -0.302, 20.099], [5.11, 9.264, 24.218], [3.729, 6.56, 17.745], [8.611, 4.017, 24.211], [2.44, 4.129, 15.861], [5.672, 5.551, 17.565], [1.632, 0.327, 19.907], [0.107, 6.484, 19.943], [5.112, 1.204, 24.151], [6.861, 3.704, 22.394], [5.108, 6.455, 24.159], [8.935, 6.646, 12.586], [1.51, 6.707, 15.757], [8.743, 9.136, 16.728], [6.595, 9.633, 17.994], [4.45, 9.235, 16.777], [9.698, 5.718, 14.771], [1.998, 4.234, 13.397], [7.847, 5.0, 16.573], [5.461, 5.064, 12.02], [1.691, 1.509, 16.702], [1.485, 8.121, 10.901], [6.774, 1.675, 18.541], [4.026, 1.506, 14.943], [6.888, 8.111, 13.695], [1.079, 10.803, 14.452], [2.504, 4.501, 10.704]]}, "run_times": ["melt and quench of 2 cells with the learned potential PET-MAD, 64 runs (160 atoms): 2,040 to 4,809 s each on 4 vCPUs (AMD EPYC, Intel Xeon).", "r²SCAN relaxation, 128 runs (160 atoms): 93 to 1,182 s each on 16 vCPUs (AMD EPYC, Intel Xeon).", "HSE06 single point, 4 runs (160 atoms): 399 to 710 s each on 16 vCPUs (AMD EPYC, Intel Xeon)."]}